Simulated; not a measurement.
{"formula": "Ni2Pt3", "space_group": "R-3m", "property": "magnetocrystalline anisotropy and orbital moments", "method": {"name": "r²SCAN with spin–orbit coupling, in the projected form, by second variation, summed by tetrahedra", "program": "dft", "known_error": "On 20 ferromagnetic metals in our tests, given their measured structures and orders, it had the measured easy direction for 16 and the anisotropy constant within a factor of two for 10, but another order can reverse its sign. r²SCAN has no unique form for spins that can tilt. On 60 random magnets with small cells, in the DFT code but with smearing, older PAW data and coarser k-meshes, the spin–orbit part in its multicollinear form, which we trust less, differed from the projected form's by a median of 21%, and had the other sign for 6. In the projected form, second variation came within 10% of self-consistent runs for 56 of the 58 of those that had both."}, "notes": ["With so heavy an element, second variation can be a third off a self-consistent result.", "The anisotropy is for 0 K, and includes the dipolar energy. We haven't tested the orbital moments against measurements.", "An element's sites are numbered as they come in the structure.", "The remaining notes are on the crystal's structure and ground state.", "r²SCAN can give a metal moments that are too large, or that the real one lacks, and can choose the wrong order."], "structure": {"cell": {"a": 2.723, "c": 32.347}, "sites": [["Ni", "6c", 0, 0, 0.3987], ["Pt", "3a", 0, 0, 0], ["Pt", "6c", 0, 0, 0.2044]], "relaxed_in": "r²SCAN", "starting_structure": "a calculated one from the Alexandria database"}, "values": {"anisotropy_constant_MJ_per_m3": 6.15, "anisotropy_energy_meV_per_magnetic_atom": 1.3, "easy_axis": "c", "direction_is_clear_of_the_k_point_error": true, "orbital_moments_μB": {"spins along c": {"Ni": 0.045, "Pt1": 0.032, "Pt2": 0.02}, "spins along a": {"Ni": 0.014, "Pt1": 0.064, "Pt2": 0.057}}}, "ground_state": {"method": "r²SCAN", "program": "dft", "energy_above_hull_meV_per_atom": 0, "magnetic_order": "antiferromagnetic"}, "notes_on_the_results": {"notes": ["In the calculated order, spins are parallel out to 5.93 Å, and opposed in all of the Ni–Ni pairs at 6.55 Å and in none at 7.07 Å. The real crystal's pattern can be another.", "Spin–orbit coupling is added to the collinear state by second variation. In r²SCAN the spin moments within atomic spheres are Ni ±1.12, Pt1 ±0.22, Pt2 ±0.17 μB.", "The easy axis is c. Spins at right angles to it, along a, cost 1.33 meV per magnetic atom more, so K = 6.15 MJ/m³, to within about 0.04 from the k-points and how they are summed.", "In meV per magnetic atom, the energy along a less that along c is made of +1.34 from spin–orbit coupling in second variation with smearing, +0.02 from removing the smearing and −0.03 from the dipolar fields between the atoms (without a sample's shape). Half the change in each element's spin–orbit energy is Ni +0.26, Pt +1.07. That splits what two elements cause together equally between them, and would add up to the first part if second order were exact.", "Orbital moments are means over a site's atoms, projected on orthogonalised (Löwdin) atomic orbitals, in second variation, and positive where parallel to the atom's spin.", "The dipolar part is summed over the spin density of the run without spin–orbit coupling. It leaves out each atom's field on itself, taking an atom to be all the points that lie nearest to it.", "In its projected form, r²SCAN sees the spin density only along the direction that is being tested, so a tilt of the spins away from that direction has no exchange field.", "The finest k-mesh has 9,747 points. The directions' energies are summed on it by tetrahedra, which have no smearing but converge more slowly with the k-mesh. The density, the spin and orbital moments and the elements' shares have a Gaussian smearing of 0.1 eV. The PAW data and the cutoff, of 627 eV, are the defaults of the DFT code."]}, "run_times": {"this_property": ["r²SCAN single point (10 atoms, 361 k-points, spin-polarised): 60 s on 4 vCPUs (Intel Xeon).", "NumPy and SciPy, dipolar sum over the spin density: 8 s on 4 vCPUs (Intel Xeon).", "r²SCAN single point with force-theorem magnetic anisotropy, continued from the converged state, 3 runs (10 atoms, 361 k-points, spin-polarised): from 3.1 min to 27 min (9,747-point k-mesh for the non-self-consistent bands) on 4 vCPUs (Intel Xeon), summing to 41 min.", "Together these used 2.8 vCPU-hours."]}}